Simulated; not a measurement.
{"property": "binding of a point defect to a dislocation", "host": "SiC", "host_structure": "zinc-blende", "dislocation": "90° Shockley partial", "burgers_vector": "1/6⟨112⟩, 1.78 Å long", "line": "⟨110⟩", "glide_plane": "{111}", "core": "Si core", "form": "glide set, with the double-period reconstruction", "defect": "P in place of Si", "series": ["Substitutes for Si, and its vacancy, at the 90° Shockley partial (Si core; double period) in 3C-SiC, by defect", "P in place of Si at the dislocations of 3C-SiC, by dislocation"], "definition": "The defect's energy in the perfect crystal less that at its best place found at the core, each over the same cell without it, so that a positive value means attraction. The defect is defined by the atoms added and removed, and may take any shape. The main value has the Fermi level at the middle of each method's own gap, and on each side the charge that HSE06 makes stable there, among those found. The cores' own bands keep their filling.", "cell": "A periodic cell of 576 atoms, 12.3 Å long along the line, has two straight dislocations of opposite sign, joined by a ribbon of intrinsic stacking fault. Each lies 15 Å from the nearest other, and the cell was strained to cancel its mean stress, except along the line. The two cores are chemically unlike. One dislocation takes the defect.", "method": "Plane-wave PAW DFT in our DFT code, at 0 K, with no vibrations or spin–orbit coupling. Every run has a cutoff of 330 eV (the middle of its fade, and below the program's default for many elements) and Gaussian smearing of 0.01 eV. r²SCAN relaxed the structures, at its own lattice. The values in HSE06 and a dielectric-dependent r²SCAN hybrid (15.3% exact exchange, which is 1/ε∞ in r²SCAN) are single points on those. Each supercell's energy follows our DFT code's search for lower electronic states, magnetic ones included. The reference is a perfect supercell of 576 atoms with the same length along the line. Forces are under 0.02 eV/Å, at the k-point (¼, ¼, ¼). Charged cells have Kumagai and Oba's correction, with r²SCAN's static permittivity (a mean of 9.8), and the two cells are aligned by the potential at the atoms farthest from the cores. A charge counts only where our own test finds its carriers bound to the defect, and not spread through the cell or along a core. A carrier that only a hybrid's own relaxation would trap is missed.", "search": "At the core the learned potential PET-MAD made 64 relaxations, from unlike sites and from random leaps. At each charge of the main search another learned potential relaxed 43 starts. DFT relaxed 14 structures: the lowest of those and some sites picked for their strain or bonding, and at other charges its own lowest and some with a bond opened. The perfect crystal was searched likewise, with 3 in DFT.", "known_errors": "This kind of calculation missed its small check against measurements. In Si, r²SCAN binds neutral O 44% and neutral B 90% more strongly than measured, and neutral Au 53% more weakly, though measurements average over sites. A weaker check of sites, mostly against images of nitride alloys, passed with 9 of 10: in eight cases in GaN, AlN and diamond (four from one experiment) r²SCAN puts the solute on the observed side of the core, as its size alone would, and in GaN it picks the dislocation that gathers more Al, but not the one that gathers more Mg. Binding energies in other hosts, and the charge levels, are unchecked. In 15 repeats, a cell with 1.8 times the atoms changed r²SCAN's binding by 0.025 eV (3%) on average, and by up to 0.08 eV (20%) for a charged dopant in GaAs. In 5, a longer line changed it by 0.016 eV (1%) on average. In 29 random cases, two searches from different seeds, one twice as wide and neither with exchanges of atoms, gave main values within 0.05 eV in 25. For a vacancy and an interstitial in SiC they differed by 0.6 and 0.7 eV (19 and 66%). In 6 cases the energy at some charge differed by over 0.1 eV, so the other charges and the levels are less sure. On 67 bindings in 14 semiconductors, r²SCAN in VASP differed by 0.024 eV (2%) on average, and at most by 0.18 eV (43%), for Cu in InP. That leaves out five in which VASP ended in another spin state, and those in which it gave no value. In 58 tests of r²SCAN, PBEsol and RPBE on small cells, these settings gave forces within 0.5% of those at 600 eV with the default cores.", "charge": {"at_the_core": 1, "in_the_perfect_crystal": 1}, "binding_energy_eV": {"r²SCAN": 0.72, "HSE06": 0.68, "dielectric-dependent r²SCAN hybrid": 0.73}, "agreement": "All find attraction. They span 0.05 eV, or 7% of their mean size.", "by_charge": {"+2": {"r²SCAN at the core": "3 C + 1 Si at 1.80–2.35 Å, 1.0 μB, but not stable while the clean core is neutral, so the core itself may hold these carriers", "r²SCAN in the perfect crystal": "not calculated"}, "+1": {"r²SCAN at the core": "3 C + 1 Si at 1.80–2.35 Å, 0.0 μB", "r²SCAN in the perfect crystal": "4 C at 1.82 Å, 0.0 μB", "binding_eV": {"r²SCAN": 0.72, "HSE06": 0.68}}, "0": {"r²SCAN at the core": "leaves electrons in a band", "r²SCAN in the perfect crystal": "leaves electrons in a band"}, "−1": {"r²SCAN at the core": "leaves electrons in a band", "r²SCAN in the perfect crystal": "leaves electrons in a band"}}, "charge_levels": {"about": "Transitions between the charges that count, in eV above the perfect crystal's valence edge, so with no shallow, hydrogen-like ones. HSE06 has only the charges that r²SCAN makes stable in or near its gap, at the core or in the crystal. The core's are given only within the window in which the clean core stays neutral, as judged by the clean array's bands and by opening a bond to trap two carriers.", "r²SCAN": {"crystal's_gap": 1.72, "in_the_perfect_crystal": "none found", "window": [0.52, 1.72], "at_the_core": "none found", "binding_eV_with_the_Fermi_level_at_the_window's_ends": [0.72, 0.72]}, "HSE06": {"crystal's_gap": 2.23, "in_the_perfect_crystal": "none found", "window": [0.64, 2.23], "at_the_core": "none found", "binding_eV_with_the_Fermi_level_at_the_window's_ends": [0.68, 0.68]}}, "by_place": {"about": "r²SCAN's binding at each unlike place that it relaxed, with the charge +1 there and in the perfect crystal.", "columns": ["x from the core's middle (Å)", "y", "the clean site's volume (% over the crystal's)", "nearest atoms", "binding (eV)"], "rows": [[2.2, 0.8, 13.9, "3 C + 1 Si at 1.80–2.35 Å", 0.72], [-2.7, 0.8, 13.0, "3 C + 1 Si at 1.80–2.35 Å", 0.71], [-0.7, 0.8, 10.9, "3 C + 1 Si at 1.80–2.33 Å", 0.63], [-1.2, 3.2, -5.2, "4 C at 1.78–1.81 Å", 0.29], [6.9, -7.0, 0.2, "4 C at 1.82–1.83 Å", 0.02, "between the dislocations"]]}, "structures_in_r²SCAN": {"about": "Of the main states. Atoms are given in Å from the guest, with z along the line, and at the core y normal to {111}. The crystal's nearest neighbours are 1.89 Å apart. A Löwdin charge depends on its basis, and suits only a comparison of the two places.", "clean_core": {"period_ang": 6.16, "in_6.16_ang_of_line": {"rings_of_3_4_5_or_7_atoms": {"5": 4, "7": 8}, "atoms_without_their_four_usual_neighbours": {"Si bonded to 3 C and 1 Si": 4}}, "shortest_and_longest_bonds_ang": {"Si–C": [1.84, 2.04], "Si–Si": [2.34, 2.34]}, "least_and_greatest_bond_angle_deg": [94, 134]}, "at_the_core": {"ang_from_the_core's_middle": 2.3, "side": "the extra half-plane's (compressed)", "clean_site's_Voronoi_volume_percent_over_the_crystal's": 13.9, "clean_site's_neighbours": {"C": 3, "Si": 1}, "electron's_potential_energy_at_the_clean_site_over_the_far_atoms'_eV": 0.41, "nearest_atoms": "3 C + 1 Si at 1.80–2.35 Å", "ang_off_its_site": 0.02, "host_atoms_that_moved_over_0.3_bonds": 0, "Lowdin_charge_e": 0.91, "moment_added_to_the_cell_muB": 0.0, "charge_correction_eV": 0.09, "atoms": ["P 0.00 0.00 0.00", "C 0.18 1.78 -0.14", "C 0.83 -0.76 1.40", "C 0.65 -0.75 -1.56", "Si -2.12 -0.01 1.03", "Si -0.70 2.44 1.40", "Si -0.04 -0.14 2.96", "Si 2.62 -0.17 1.41", "Si -0.71 2.39 -1.72", "Si 0.42 -2.67 1.37", "Si 2.56 -0.16 -1.65", "Si 1.94 2.39 -0.14", "Si 0.38 -2.67 -1.64", "C -3.05 -0.79 -0.34", "Si -0.05 -0.15 -3.21", "C -2.44 1.80 1.31", "C -1.80 -0.78 2.73"]}, "in_the_perfect_crystal": {"nearest_atoms": "4 C at 1.82 Å", "ang_off_its_site": 0.0, "host_atoms_that_moved_over_0.3_bonds": 0, "Lowdin_charge_e": 1.29, "moment_added_to_the_cell_muB": 0.0, "charge_correction_eV": 0.09, "atoms": ["P 0.00 0.00 0.00", "C -1.72 -0.61 0.00", "C 0.00 1.82 0.00", "C 0.86 -0.61 -1.49", "C 0.86 -0.61 1.49", "Si -2.67 0.01 1.56", "Si -2.67 0.01 -1.56", "Si -0.90 2.51 -1.56", "Si -0.90 2.51 1.56", "Si 2.68 0.01 -1.53", "Si 0.88 -2.53 -1.53", "Si 0.88 -2.53 1.53", "Si -1.77 -2.53 0.00", "Si 2.68 0.01 1.53", "Si 1.80 2.51 0.00", "Si -0.02 0.01 -3.09", "Si -0.02 0.01 3.09"]}}, "run_times": ["r²SCAN relaxation of the host alone in the dipole's cell, with a search for lower electronic states, in our DFT code (576 atoms): 19 s on one H100.", "a search of a defect's sites and shapes, with the learned potential PET-MAD, 2 runs (576 atoms): 201 to 323 s each on 16 vCPUs (AMD EPYC, Intel Xeon).", "r²SCAN relaxation of the defect in the dipole's cell, with a search for lower electronic states, in our DFT code, 14 runs (576 atoms): 18 to 48 s each on one H100.", "relaxations with a learned potential, and not DFT, 7 runs (576 atoms): 5 to 10 s each on one shared H100.", "HSE06 single point of the defect in the dipole's cell, with a search for lower electronic states, in our DFT code, 2 runs (576 atoms): 29 to 33 s each on one H100.", "HSE06 single point of the host alone in the dipole's cell, with a search for lower electronic states, in our DFT code (576 atoms): 29 s on one H100.", "r²SCAN relaxation of carriers that the clean core traps, in the dipole's cell, with a search for lower electronic states, in our DFT code, 2 runs (576 atoms): 20 to 21 s each on one H100.", "HSE06 single point of carriers that the clean core traps, in the dipole's cell, with a search for lower electronic states, in our DFT code (576 atoms): 29 s on one H100.", "dielectric-dependent r²SCAN hybrid single point of the defect in the dipole's cell, with a search for lower electronic states, in our DFT code (576 atoms): 39 s on one H100.", "dielectric-dependent r²SCAN hybrid single point of the host alone in the dipole's cell, with a search for lower electronic states, in our DFT code (576 atoms): 43 s on one H100.", "r²SCAN relaxation of the host alone in the perfect supercell, with a search for lower electronic states, in our DFT code (576 atoms): 245 s on 16 vCPUs (AMD EPYC).", "r²SCAN relaxation of the defect in the perfect supercell, with a search for lower electronic states, in our DFT code, 3 runs (576 atoms): 17 to 35 s each on one H100.", "HSE06 single point of the defect in the perfect supercell, with a search for lower electronic states, in our DFT code (576 atoms): 29 s on one H100.", "HSE06 single point of the host alone in the perfect supercell, with a search for lower electronic states, in our DFT code (576 atoms): 29 s on one H200.", "dielectric-dependent r²SCAN hybrid single point of the defect in the perfect supercell, with a search for lower electronic states, in our DFT code (576 atoms): 39 s on one H100.", "dielectric-dependent r²SCAN hybrid single point of the host alone in the perfect supercell, with a search for lower electronic states, in our DFT code (576 atoms): 36 s on one H200."]}